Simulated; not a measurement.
{"material": "amorphous Al₁O₀.₃₃N₀.₇₈ on 3C-SiC", "family": "amorphous insulators on silicon, germanium and other cubic channels", "design": {"channel": "3C-SiC", "host": "Al", "guest": null, "share": 0.1, "nitrogen": 0.7}, "what": "one periodic stack of amorphous Al₁O₀.₃₃N₀.₇₈ and 3C-SiC(001), with two interfaces", "formula": "Al56C60N54O23Si70", "method": "A stack is periodic, with two abrupt interfaces on 3C-SiC(001), and has no native oxide, interlayer, hydrogen or fixed charge. Both of the channel's faces end in Si. The insulator has just enough extra anions to take the electrons of the faces' cut bonds. The insulator was melted and quenched between the faces by the learned potential PET-MAD, with every mass set to 25 u, under restraints that keep the channel whole, its back bonds free of anions, the anions apart and the film unpolarised. Then r²SCAN relaxed it for up to about eight steps at one k-point, with the channel's inner planes held, and lined up the two sides by the potentials at their atoms. The insulator's edges are medians over 6 cells of the glass alone, which PET-MAD quenched and r²SCAN relaxed. They are from PBE0 with 1/ε∞ of exact exchange, in one snapshot of PET-MAD's zero-point and 300 K vibrations. The channel's edges are HSE06's at r²SCAN's lattice, with the valence edge raised as spin–orbit coupling raises r²SCAN's. The code is our DFT code, but for the channel's lattice and spin–orbit shift and the glass's ε∞, which are VASP's.", "check_against_measurements": {"summary": "This method failed its check, against internal photoemission from one group on 12 channels and photoemission from seven groups on silicon. Between channels, a change in the insulator's conduction edge over the channel's valence edge was 0.68 eV off (root mean square), where 0.5 was allowed and predicting no change gives 0.70. A change of insulator was 0.69 eV off for electrons, against 0.64, and 0.87 for holes, against 0.92. Without silica, both were about twice as far off as predicting no change. Against internal photoemission, the conduction edges of insulators other than silica lay 0.5 eV too low on silicon, on average, and 0.5 eV too high on germanium. Barriers for holes were 0.7 eV too high on average, and Al₂O₃'s and HfO₂'s on silicon 0.9 to 2.3 eV too high. Nine of the alloy channels weren't compared, SiGe among them. The channel's gap, which the barrier for electrons subtracts, is unchecked, as are the density, the permittivity and the bonds.", "properties": {}}, "caveats": ["The potential feels no long-range field, and it sets where the ions near the interface end up, and so the interface's dipole. Melting eight pairs again in r²SCAN moved their mean barriers by up to 0.7 eV, and the standard errors leave that out.", "A stack has a gap if r²SCAN gives it over 0.3 eV at its one k-point. The others are averaged in, and the mean is unsound if they are the majority.", "By our own rule, a cell is partly crystallised if its cations' strongest Bragg peak is over half a perfect crystal's. Glassy ones have 0.15 to 0.4 of it, and some lie between.", "The hybrid's gaps of these glasses can miss those of real films by about 2 eV either way. Silica's is 9.9 eV against a measured 8.9 (Afanas'ev and Stesmans, 2000)."], "this_stack": {"electron_barrier_ev": 1.09, "hole_barrier_ev": 1.053, "r2scan_gap_at_one_k_point_ev": 1.864}, "mean_of_all_stacks": {"electron_barrier_ev": 1.526, "hole_barrier_ev": 0.616, "percent_with_a_gap": 100.0}, "partly_crystallised": false, "strongest_bragg_peak_of_the_cations": 0.263, "mean_atom_of_the_channel_faces": {"bonds_to_insulator_anions": 2.0, "bonds_to_insulator_cations": 0.05, "bonds_along_the_face": 0.0, "share_with_under_four_bonds": 0.0}, "largest_force_left_ev_angstrom": 0.068, "quench_ps": 13.8, "structure_from_learned_potential": {"lattice_angstrom": [[8.708, 4.354, 0.0], [-4.354, 8.708, 0.0], [0.0, 0.0, 29.914]], "sites_fractional": [["Si", 0.9795, 0.9915, 0.4359], ["Si", 0.2697, 0.0703, 0.4393], ["Si", 0.1955, 0.3987, 0.4375], ["Si", 0.4866, 0.5034, 0.4357], ["Si", 0.4213, 0.8067, 0.4374], ["Si", 0.7026, 0.9113, 0.4318], ["Si", 0.6285, 0.2187, 0.438], ["Si", 0.9157, 0.305, 0.4387], ["Si", 0.7642, 0.6102, 0.4401], ["Si", 0.1332, 0.701, 0.4426], ["C", 0.2533, 0.2423, 0.4043], ["C", 0.3503, 0.9465, 0.3994], ["C", 0.451, 0.6533, 0.3993], ["C", 0.5518, 0.3535, 0.4014], ["C", 0.6484, 0.0635, 0.4], ["C", 0.7435, 0.7529, 0.3987], ["C", 0.8512, 0.4597, 0.4049], ["C", 0.9469, 0.1523, 0.3998], ["C", 0.0492, 0.8405, 0.4025], ["C", 0.156, 0.5506, 0.4008], ["Si", 0.1003, 0.1984, 0.3647], ["Si", 0.198, 0.896, 0.3642], ["Si", 0.3005, 0.6011, 0.3635], ["Si", 0.4003, 0.296, 0.3654], ["Si", 0.4976, 0.0042, 0.364], ["Si", 0.5983, 0.7001, 0.3625], ["Si", 0.7028, 0.4037, 0.3648], ["Si", 0.8011, 0.1037, 0.363], ["Si", 0.9009, 0.7957, 0.3646], ["Si", 0.0015, 0.505, 0.3657], ["C", 0.15, 0.05, 0.3275], ["C", 0.45, 0.15, 0.3275], ["C", 0.35, 0.45, 0.3275], ["C", 0.65, 0.55, 0.3275], ["C", 0.55, 0.85, 0.3275], ["C", 0.85, 0.95, 0.3275], ["C", 0.75, 0.25, 0.3275], ["C", 0.05, 0.35, 0.3275], ["C", 0.95, 0.65, 0.3275], ["C", 0.25, 0.75, 0.3275], ["Si", 0.0, 0.0, 0.2911], ["Si", 0.3, 0.1, 0.2911], ["Si", 0.2, 0.4, 0.2911], ["Si", 0.5, 0.5, 0.2911], ["Si", 0.4, 0.8, 0.2911], ["Si", 0.7, 0.9, 0.2911], ["Si", 0.6, 0.2, 0.2911], ["Si", 0.9, 0.3, 0.2911], ["Si", 0.8, 0.6, 0.2911], ["Si", 0.1, 0.7, 0.2911], ["C", 0.25, 0.25, 0.2547], ["C", 0.35, 0.95, 0.2547], ["C", 0.45, 0.65, 0.2547], ["C", 0.55, 0.35, 0.2547], ["C", 0.65, 0.05, 0.2547], ["C", 0.75, 0.75, 0.2547], ["C", 0.85, 0.45, 0.2547], ["C", 0.95, 0.15, 0.2547], ["C", 0.05, 0.85, 0.2547], ["C", 0.15, 0.55, 0.2547], ["Si", 0.1, 0.2, 0.2183], ["Si", 0.2, 0.9, 0.2183], ["Si", 0.3, 0.6, 0.2183], ["Si", 0.4, 0.3, 0.2183], ["Si", 0.5, 1.0, 0.2183], ["Si", 0.6, 0.7, 0.2183], ["Si", 0.7, 0.4, 0.2183], ["Si", 0.8, 0.1, 0.2183], ["Si", 0.9, 0.8, 0.2183], ["Si", 1.0, 0.5, 0.2183], ["C", 0.15, 0.05, 0.1819], ["C", 0.45, 0.15, 0.1819], ["C", 0.35, 0.45, 0.1819], ["C", 0.65, 0.55, 0.1819], ["C", 0.55, 0.85, 0.1819], ["C", 0.85, 0.95, 0.1819], ["C", 0.75, 0.25, 0.1819], ["C", 0.05, 0.35, 0.1819], ["C", 0.95, 0.65, 0.1819], ["C", 0.25, 0.75, 0.1819], ["Si", 0.0, 0.0, 0.1456], ["Si", 0.3, 0.1, 0.1456], ["Si", 0.2, 0.4, 0.1456], ["Si", 0.5, 0.5, 0.1456], ["Si", 0.4, 0.8, 0.1456], ["Si", 0.7, 0.9, 0.1456], ["Si", 0.6, 0.2, 0.1456], ["Si", 0.9, 0.3, 0.1456], ["Si", 0.8, 0.6, 0.1456], ["Si", 0.1, 0.7, 0.1456], ["C", 0.25, 0.25, 0.1092], ["C", 0.35, 0.95, 0.1092], ["C", 0.45, 0.65, 0.1092], ["C", 0.55, 0.35, 0.1092], ["C", 0.65, 0.05, 0.1092], ["C", 0.75, 0.75, 0.1092], ["C", 0.85, 0.45, 0.1092], ["C", 0.95, 0.15, 0.1092], ["C", 0.05, 0.85, 0.1092], ["C", 0.15, 0.55, 0.1092], ["Si", 0.1004, 0.2015, 0.0737], ["Si", 0.2002, 0.9011, 0.0727], ["Si", 0.2999, 0.6024, 0.0723], ["Si", 0.4003, 0.3002, 0.0724], ["Si", 0.4997, 0.0004, 0.0715], ["Si", 0.5988, 0.702, 0.0718], ["Si", 0.6983, 0.4003, 0.0727], ["Si", 0.7975, 0.1006, 0.0728], ["Si", 0.8986, 0.8016, 0.0728], ["Si", 0.9996, 0.5029, 0.0731], ["C", 0.1496, 0.0523, 0.0376], ["C", 0.4507, 0.1494, 0.0349], ["C", 0.3506, 0.4524, 0.0367], ["C", 0.6473, 0.5518, 0.0358], ["C", 0.5491, 0.851, 0.0321], ["C", 0.8457, 0.949, 0.0353], ["C", 0.7468, 0.2497, 0.0363], ["C", 0.0486, 0.3525, 0.0381], ["C", 0.9494, 0.6551, 0.0353], ["C", 0.2501, 0.7538, 0.0348], ["Si", 0.998, 0.0047, 0.0027], ["Si", 0.2957, 0.1055, 1.0], ["Si", 0.1991, 0.4005, 0.0028], ["Si", 0.4978, 0.5009, 0.9982], ["Si", 0.3968, 0.8002, 0.9953], ["Si", 0.6989, 0.9061, 0.9964], ["Si", 0.5986, 0.2049, 0.9975], ["Si", 0.8991, 0.2998, 0.0027], ["Si", 0.7994, 0.5935, 0.0017], ["Si", 0.0982, 0.7112, 0.9987], ["Al", 0.1161, 0.3391, 0.5321], ["Al", 0.7492, 0.9955, 0.7662], ["O", 0.3558, 0.7206, 0.5527], ["N", 0.7675, 0.5625, 0.6387], ["O", 0.7484, 0.8458, 0.8767], ["N", 0.7283, 0.3604, 0.6975], ["N", 0.621, 0.5488, 0.4679], ["Al", 0.9079, 0.9538, 0.8565], ["O", 0.0392, 0.8188, 0.7313], ["N", 0.4436, 0.8782, 0.873], ["O", 0.8363, 0.6259, 0.7346], ["N", 0.5474, 0.1838, 0.8844], ["O", 0.8202, 0.1603, 0.7546], ["Al", 0.7299, 0.8586, 0.5133], ["Al", 0.8029, 0.9681, 0.6667], ["O", 0.1426, 0.8783, 0.652], ["N", 0.2402, 0.2541, 0.9733], ["Al", 0.5278, 0.1871, 0.8208], ["Al", 0.003, 0.456, 0.7868], ["Al", 0.0493, 0.696, 0.8635], ["Al", 0.7136, 0.1164, 0.9061], ["N", 0.2112, 0.4764, 0.5656], ["Al", 0.3999, 0.006, 0.7682], ["O", 0.8082, 0.489, 0.5409], ["Al", 0.9545, 0.2865, 0.8514], ["N", 0.5835, 0.0063, 0.7972], ["N", 0.5446, 0.5897, 0.7181], ["Al", 0.1121, 0.0878, 0.5228], ["N", 0.6387, 0.528, 0.8861], ["O", 0.5007, 0.4338, 0.5435], ["Al", 0.7393, 0.2183, 0.6555], ["N", 0.1202, 0.1033, 0.7405], ["Al", 0.2622, 0.6005, 0.5165], ["Al", 0.674, 0.4995, 0.8268], ["Al", 0.8076, 0.4258, 0.5964], ["Al", 0.079, 0.5393, 0.6054], ["Al", 0.0496, 0.8525, 0.5988], ["N", 0.1168, 0.0386, 0.4651], ["N", 0.866, 0.1291, 0.8724], ["Al", 0.2219, 0.2501, 0.7689], ["N", 0.4518, 0.5139, 0.6372], ["O", 0.0194, 0.6372, 0.8059], ["N", 0.052, 0.8665, 0.9697], ["Al", 0.5233, 0.026, 0.5091], ["N", 0.6439, 0.0545, 0.6482], ["N", 0.0882, 0.6225, 0.4908], ["N", 0.8411, 0.4032, 0.8123], ["Al", 0.302, 0.1097, 0.5864], ["O", 0.3577, 0.1603, 0.7977], ["N", 0.1553, 0.9513, 0.5608], ["Al", 0.3917, 0.4107, 0.5928], ["N", 0.9797, 0.6819, 0.5785], ["N", 0.8566, 0.4491, 0.9726], ["Al", 0.405, 0.3162, 0.508], ["N", 0.264, 0.2175, 0.5335], ["Al", 0.4537, 0.4515, 0.754], ["N", 0.8368, 0.9516, 0.466], ["Al", 0.279, 0.8244, 0.8505], ["O", 0.9767, 0.3848, 0.6154], ["N", 0.0846, 0.8822, 0.8709], ["Al", 0.218, 0.2741, 0.9129], ["N", 0.4351, 0.6449, 0.9665], ["Al", 0.0192, 0.2042, 0.6182], ["Al", 0.1951, 0.0283, 0.6841], ["Al", 0.1192, 0.7373, 0.6867], ["O", 0.245, 0.0984, 0.8987], ["N", 0.6997, 0.8838, 0.7163], ["N", 0.6569, 0.0547, 0.9637], ["Al", 0.6351, 0.5581, 0.5289], ["Al", 0.4197, 0.652, 0.6746], ["O", 0.8762, 0.8655, 0.6258], ["Al", 0.1605, 0.947, 0.9245], ["N", 0.5698, 0.8693, 0.469], ["N", 0.9893, 0.1997, 0.5528], ["N", 0.3829, 0.0334, 0.7051], ["N", 0.4405, 0.9785, 0.5659], ["Al", 0.5847, 0.1145, 0.5927], ["O", 0.7742, 0.2565, 0.4679], ["Al", 0.4254, 0.0336, 0.9063], ["Al", 0.2669, 0.4779, 0.842], ["Al", 0.6154, 0.4911, 0.6681], ["O", 0.8225, 0.6942, 0.4855], ["N", 0.0143, 0.3928, 0.7278], ["N", 0.3424, 0.4082, 0.8957], ["Al", 0.9385, 0.6185, 0.5229], ["N", 0.7258, 0.2619, 0.5941], ["Al", 0.5965, 0.8515, 0.8376], ["Al", 0.805, 0.182, 0.5429], ["N", 0.1928, 0.1601, 0.64], ["Al", 0.669, 0.705, 0.7402], ["O", 0.7474, 0.7382, 0.9677], ["N", 0.2686, 0.6582, 0.7101], ["Al", 0.5305, 0.3772, 0.9068], ["N", 0.4362, 0.2305, 0.6127], ["O", 0.479, 0.8042, 0.6462], ["N", 0.3412, 0.4528, 0.4694], ["Al", 0.3045, 0.6961, 0.7669], ["N", 0.1304, 0.3461, 0.8169], ["N", 0.0575, 0.3459, 0.4707], ["Al", 0.5347, 0.9462, 0.6808], ["O", 0.527, 0.2016, 0.4821], ["N", 0.0614, 0.5771, 0.6647], ["N", 0.2251, 0.6472, 0.8731], ["Al", 0.991, 0.4915, 0.933], ["Al", 0.7411, 0.3248, 0.7606], ["O", 0.3558, 0.0182, 0.4849], ["O", 0.9487, 0.152, 0.977], ["Al", 0.3583, 0.2261, 0.6699], ["Al", 0.0897, 0.9463, 0.7723], ["N", 0.3399, 0.9569, 0.9639], ["Al", 0.4909, 0.8001, 0.5847], ["N", 0.2691, 0.8694, 0.7888], ["N", 0.5504, 0.3535, 0.9688], ["N", 0.6593, 0.7329, 0.5602], ["Al", 0.9229, 0.7432, 0.7694], ["N", 0.3184, 0.346, 0.72], ["O", 0.0453, 0.348, 0.9022], ["N", 0.9109, 0.1314, 0.6657], ["N", 0.2873, 0.7582, 0.4704], ["N", 0.3575, 0.5485, 0.7956], ["Al", 0.3051, 0.5791, 0.9245], ["Al", 0.9696, 0.2023, 0.7199], ["Al", 0.7406, 0.6763, 0.9059], ["Al", 0.802, 0.7112, 0.6032], ["N", 0.1472, 0.5522, 0.9669], ["O", 0.6585, 0.698, 0.8021], ["O", 0.9229, 0.6268, 0.8996], ["N", 0.9038, 0.9141, 0.7959], ["Al", 0.1801, 0.4755, 0.703], ["Al", 0.293, 0.878, 0.5254], ["N", 0.5785, 0.3547, 0.7916], ["Al", 0.8899, 0.5038, 0.6877], ["N", 0.6917, 0.0361, 0.54]]}, "structure_after_r2scan": {"lattice_angstrom": [[8.708, 4.354, 0.0], [-4.354, 8.708, 0.0], [0.0, 0.0, 29.914]], "sites_fractional": [["Si", 0.9815, 0.9907, 0.4356], ["Si", 0.2728, 0.0687, 0.4397], ["Si", 0.1965, 0.3974, 0.4373], ["Si", 0.489, 0.5016, 0.4356], ["Si", 0.4224, 0.805, 0.4372], ["Si", 0.7047, 0.9094, 0.4316], ["Si", 0.6286, 0.2161, 0.4374], ["Si", 0.9162, 0.304, 0.4383], ["Si", 0.7669, 0.6083, 0.4399], ["Si", 0.1345, 0.699, 0.4427], ["C", 0.2543, 0.2411, 0.4043], ["C", 0.3522, 0.9458, 0.3995], ["C", 0.4521, 0.6515, 0.3993], ["C", 0.5518, 0.3515, 0.4013], ["C", 0.6496, 0.0615, 0.3998], ["C", 0.7449, 0.7513, 0.3987], ["C", 0.8521, 0.4591, 0.4048], ["C", 0.9477, 0.1515, 0.3997], ["C", 0.0504, 0.8396, 0.4025], ["C", 0.1569, 0.5499, 0.4009], ["Si", 0.1009, 0.1977, 0.3649], ["Si", 0.1989, 0.8958, 0.3644], ["Si", 0.3012, 0.6009, 0.3637], ["Si", 0.4005, 0.2958, 0.3653], ["Si", 0.4984, 0.0036, 0.3639], ["Si", 0.599, 0.6996, 0.3627], ["Si", 0.7028, 0.4033, 0.3648], ["Si", 0.8018, 0.1036, 0.363], ["Si", 0.9017, 0.7954, 0.3647], ["Si", 0.0022, 0.5047, 0.3657], ["C", 0.15, 0.05, 0.3275], ["C", 0.45, 0.15, 0.3275], ["C", 0.35, 0.45, 0.3275], ["C", 0.65, 0.55, 0.3275], ["C", 0.55, 0.85, 0.3275], ["C", 0.85, 0.95, 0.3275], ["C", 0.75, 0.25, 0.3275], ["C", 0.05, 0.35, 0.3275], ["C", 0.95, 0.65, 0.3275], ["C", 0.25, 0.75, 0.3275], ["Si", 0.0, 0.0, 0.2911], ["Si", 0.3, 0.1, 0.2911], ["Si", 0.2, 0.4, 0.2911], ["Si", 0.5, 0.5, 0.2911], ["Si", 0.4, 0.8, 0.2911], ["Si", 0.7, 0.9, 0.2911], ["Si", 0.6, 0.2, 0.2911], ["Si", 0.9, 0.3, 0.2911], ["Si", 0.8, 0.6, 0.2911], ["Si", 0.1, 0.7, 0.2911], ["C", 0.25, 0.25, 0.2547], ["C", 0.35, 0.95, 0.2547], ["C", 0.45, 0.65, 0.2547], ["C", 0.55, 0.35, 0.2547], ["C", 0.65, 0.05, 0.2547], ["C", 0.75, 0.75, 0.2547], ["C", 0.85, 0.45, 0.2547], ["C", 0.95, 0.15, 0.2547], ["C", 0.05, 0.85, 0.2547], ["C", 0.15, 0.55, 0.2547], ["Si", 0.1, 0.2, 0.2183], ["Si", 0.2, 0.9, 0.2183], ["Si", 0.3, 0.6, 0.2183], ["Si", 0.4, 0.3, 0.2183], ["Si", 0.5, 1.0, 0.2183], ["Si", 0.6, 0.7, 0.2183], ["Si", 0.7, 0.4, 0.2183], ["Si", 0.8, 0.1, 0.2183], ["Si", 0.9, 0.8, 0.2183], ["Si", 1.0, 0.5, 0.2183], ["C", 0.15, 0.05, 0.1819], ["C", 0.45, 0.15, 0.1819], ["C", 0.35, 0.45, 0.1819], ["C", 0.65, 0.55, 0.1819], ["C", 0.55, 0.85, 0.1819], ["C", 0.85, 0.95, 0.1819], ["C", 0.75, 0.25, 0.1819], ["C", 0.05, 0.35, 0.1819], ["C", 0.95, 0.65, 0.1819], ["C", 0.25, 0.75, 0.1819], ["Si", 0.0, 0.0, 0.1456], ["Si", 0.3, 0.1, 0.1456], ["Si", 0.2, 0.4, 0.1456], ["Si", 0.5, 0.5, 0.1456], ["Si", 0.4, 0.8, 0.1456], ["Si", 0.7, 0.9, 0.1456], ["Si", 0.6, 0.2, 0.1456], ["Si", 0.9, 0.3, 0.1456], ["Si", 0.8, 0.6, 0.1456], ["Si", 0.1, 0.7, 0.1456], ["C", 0.25, 0.25, 0.1092], ["C", 0.35, 0.95, 0.1092], ["C", 0.45, 0.65, 0.1092], ["C", 0.55, 0.35, 0.1092], ["C", 0.65, 0.05, 0.1092], ["C", 0.75, 0.75, 0.1092], ["C", 0.85, 0.45, 0.1092], ["C", 0.95, 0.15, 0.1092], ["C", 0.05, 0.85, 0.1092], ["C", 0.15, 0.55, 0.1092], ["Si", 0.1005, 0.2006, 0.0736], ["Si", 0.2002, 0.9001, 0.0727], ["Si", 0.3002, 0.6014, 0.0723], ["Si", 0.4004, 0.2993, 0.0724], ["Si", 0.5, 0.9993, 0.0716], ["Si", 0.5992, 0.7009, 0.0719], ["Si", 0.6985, 0.3994, 0.0727], ["Si", 0.7978, 0.0996, 0.0728], ["Si", 0.899, 0.8004, 0.0728], ["Si", 0.9998, 0.5018, 0.0731], ["C", 0.1493, 0.0508, 0.0376], ["C", 0.4508, 0.1479, 0.035], ["C", 0.3506, 0.451, 0.0367], ["C", 0.6475, 0.5503, 0.0359], ["C", 0.5495, 0.8492, 0.0324], ["C", 0.8456, 0.9472, 0.0354], ["C", 0.7467, 0.2483, 0.0364], ["C", 0.0487, 0.3512, 0.0381], ["C", 0.9493, 0.6534, 0.0353], ["C", 0.25, 0.752, 0.0349], ["Si", 0.9976, 0.0028, 0.0028], ["Si", 0.296, 0.1031, 0.0003], ["Si", 0.1994, 0.3981, 0.003], ["Si", 0.4986, 0.4987, 0.9985], ["Si", 0.3974, 0.7976, 0.9956], ["Si", 0.6989, 0.9037, 0.9969], ["Si", 0.5988, 0.2028, 0.9978], ["Si", 0.8989, 0.2979, 0.003], ["Si", 0.7997, 0.5913, 0.0018], ["Si", 0.0981, 0.7093, 0.999], ["Al", 0.1189, 0.3318, 0.5319], ["Al", 0.7541, 0.9861, 0.7666], ["O", 0.3625, 0.7133, 0.5524], ["N", 0.7728, 0.5536, 0.6391], ["O", 0.751, 0.8385, 0.8764], ["N", 0.7331, 0.3514, 0.698], ["N", 0.6239, 0.5461, 0.4677], ["Al", 0.9112, 0.9456, 0.8566], ["O", 0.0455, 0.8083, 0.7314], ["N", 0.4455, 0.8734, 0.873], ["O", 0.8407, 0.6166, 0.7351], ["N", 0.5491, 0.1773, 0.8846], ["O", 0.825, 0.1507, 0.7547], ["Al", 0.7336, 0.8536, 0.5133], ["Al", 0.8076, 0.9601, 0.667], ["O", 0.1489, 0.8684, 0.6518], ["N", 0.2406, 0.2515, 0.9736], ["Al", 0.5313, 0.1788, 0.8211], ["Al", 0.0063, 0.4462, 0.7868], ["Al", 0.0522, 0.6887, 0.8635], ["Al", 0.7154, 0.1097, 0.9065], ["N", 0.2161, 0.4696, 0.5653], ["Al", 0.4046, 0.9969, 0.7684], ["O", 0.8119, 0.4833, 0.5414], ["Al", 0.9581, 0.2784, 0.8517], ["N", 0.5879, 0.9983, 0.7974], ["N", 0.5495, 0.5808, 0.7187], ["Al", 0.1172, 0.0802, 0.5227], ["N", 0.642, 0.5205, 0.8859], ["O", 0.5051, 0.4276, 0.5434], ["Al", 0.7441, 0.2096, 0.6559], ["N", 0.1249, 0.0939, 0.7404], ["Al", 0.2657, 0.5957, 0.5159], ["Al", 0.6779, 0.4901, 0.8271], ["Al", 0.8127, 0.4177, 0.5967], ["Al", 0.0843, 0.5308, 0.6055], ["Al", 0.0539, 0.8442, 0.5989], ["N", 0.1193, 0.0373, 0.4646], ["N", 0.8682, 0.121, 0.8725], ["Al", 0.2261, 0.2405, 0.7691], ["N", 0.4572, 0.5047, 0.638], ["O", 0.0234, 0.6272, 0.8061], ["N", 0.0523, 0.8646, 0.9696], ["Al", 0.5261, 0.0211, 0.5089], ["N", 0.649, 0.0457, 0.6483], ["N", 0.0913, 0.6207, 0.4912], ["N", 0.8444, 0.3934, 0.8124], ["Al", 0.3063, 0.1034, 0.5862], ["O", 0.3623, 0.1516, 0.7975], ["N", 0.1586, 0.943, 0.5606], ["Al", 0.3974, 0.4042, 0.593], ["N", 0.9838, 0.6738, 0.5789], ["N", 0.8566, 0.447, 0.9727], ["Al", 0.4071, 0.3121, 0.5079], ["N", 0.2668, 0.2112, 0.5334], ["Al", 0.4571, 0.4418, 0.754], ["N", 0.8391, 0.9492, 0.4657], ["Al", 0.2816, 0.8173, 0.8508], ["O", 0.9823, 0.376, 0.6152], ["N", 0.089, 0.8755, 0.8709], ["Al", 0.2194, 0.2691, 0.9132], ["N", 0.4353, 0.6422, 0.9666], ["Al", 0.024, 0.1953, 0.6181], ["Al", 0.201, 0.0189, 0.6842], ["Al", 0.1253, 0.7277, 0.6865], ["O", 0.2455, 0.0942, 0.8988], ["N", 0.7047, 0.8749, 0.7167], ["N", 0.6568, 0.0511, 0.964], ["Al", 0.6391, 0.5523, 0.5287], ["Al", 0.4257, 0.6437, 0.6751], ["O", 0.8807, 0.8577, 0.6259], ["Al", 0.1623, 0.9431, 0.9248], ["N", 0.5723, 0.8661, 0.4687], ["N", 0.9937, 0.1908, 0.5528], ["N", 0.3882, 0.0243, 0.7053], ["N", 0.4439, 0.9718, 0.5659], ["Al", 0.5892, 0.1064, 0.593], ["O", 0.7744, 0.2548, 0.4669], ["Al", 0.4265, 0.0284, 0.9067], ["Al", 0.2686, 0.4692, 0.8423], ["Al", 0.6208, 0.4824, 0.6687], ["O", 0.8256, 0.6898, 0.4859], ["N", 0.0194, 0.3838, 0.7277], ["N", 0.344, 0.4025, 0.8961], ["Al", 0.9419, 0.612, 0.523], ["N", 0.731, 0.2538, 0.5948], ["Al", 0.5987, 0.8438, 0.838], ["Al", 0.8093, 0.1741, 0.5436], ["N", 0.1977, 0.1509, 0.6401], ["Al", 0.6737, 0.696, 0.741], ["O", 0.7476, 0.7336, 0.9674], ["N", 0.2742, 0.6486, 0.7104], ["Al", 0.5319, 0.372, 0.907], ["N", 0.4411, 0.2232, 0.6125], ["O", 0.4842, 0.7956, 0.6463], ["N", 0.3435, 0.45, 0.4693], ["Al", 0.306, 0.686, 0.7674], ["N", 0.1327, 0.3353, 0.8171], ["N", 0.0579, 0.3444, 0.4705], ["Al", 0.5402, 0.9374, 0.6811], ["O", 0.5283, 0.1971, 0.4819], ["N", 0.0673, 0.5673, 0.6649], ["N", 0.228, 0.6397, 0.8728], ["Al", 0.9927, 0.4869, 0.9333], ["Al", 0.7449, 0.3146, 0.7609], ["O", 0.3576, 0.0125, 0.4853], ["O", 0.9485, 0.1504, 0.9774], ["Al", 0.3635, 0.2172, 0.6697], ["Al", 0.0947, 0.9369, 0.7723], ["N", 0.3402, 0.9542, 0.9638], ["Al", 0.496, 0.7937, 0.5848], ["N", 0.274, 0.8603, 0.7889], ["N", 0.5508, 0.3508, 0.969], ["N", 0.6643, 0.7269, 0.5603], ["Al", 0.9288, 0.7337, 0.7694], ["N", 0.3226, 0.3355, 0.7199], ["O", 0.0468, 0.3434, 0.9024], ["N", 0.9158, 0.1229, 0.6657], ["N", 0.2898, 0.7544, 0.4704], ["N", 0.3573, 0.5364, 0.7951], ["Al", 0.3056, 0.5737, 0.9249], ["Al", 0.9744, 0.1932, 0.72], ["Al", 0.743, 0.6695, 0.906], ["Al", 0.8063, 0.703, 0.6037], ["N", 0.1475, 0.5492, 0.967], ["O", 0.6601, 0.69, 0.8025], ["O", 0.9248, 0.6205, 0.8993], ["N", 0.9093, 0.9045, 0.796], ["Al", 0.1861, 0.4661, 0.7032], ["Al", 0.2982, 0.871, 0.5255], ["N", 0.5823, 0.3458, 0.7916], ["Al", 0.8951, 0.4944, 0.688], ["N", 0.6939, 0.0305, 0.5402]]}, "definitions": "The barrier for holes is the channel's valence edge less the insulator's, and that for electrons is the insulator's conduction edge less the channel's. By our own rule, the glass's valence edge passes over one filled level for every 20 anions, which in oxides usually puts it 0.2 to 0.7 eV under the highest, and with nitrogen can put it further. Its conduction edge passes over up to as many empty levels that are spread over fewer than ten atoms.", "run_times": ["r²SCAN and HSE06 on the channel's crystal in our DFT code (8 atoms): 9 s on 16 vCPUs (AMD EPYC).", "melt, quench and vibrations of the glass with PET-MAD, 6 runs (135 atoms): 2,981 to 3,969 s each on 4 vCPUs (AMD EPYC).", "r²SCAN relaxation of the glass in our DFT code, 6 runs (135 atoms): 101 to 313 s each on 16 vCPUs (AMD EPYC, Intel Xeon).", "levels of the glass in our DFT code, once with HSE06 and twice with dielectric-dependent PBE0, 6 runs (135 atoms): 125 to 267 s each on 16 vCPUs (AMD EPYC).", "melt and quench of the insulator on the channel with PET-MAD, 10 runs (263 atoms): 1,132 to 1,681 s each on 16 vCPUs (AMD EPYC).", "r²SCAN relaxation of the stack in our DFT code, 10 runs (263 atoms): 69 to 194 s each on 16 vCPUs (AMD EPYC, Intel Xeon)."]}